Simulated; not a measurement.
{"series": "A free film of a compound in the phase monoclinic (P2₁/c) with (011) faces, 8 layers of cations thick, at its crystal's own lattice, with 1 × (O added as a peroxide) on each face of the cell", "what_changes": "the compound", "about": "These values are gathered from the members' own records, and the series may have further members that aren't given here. A pair of members is compared in the methods that have both. The methods disagree on it if two put it in opposite orders, each by more than any stated margin, and it's otherwise too close to tell if one is within that margin. Signs are counted likewise. A percentage is null where the mean size is within the margin. Agreement between methods doesn't show that they're right.", "quantities": [{"quantity": "the mean surface energy of its two faces, against free O2 at 0 K, in J/m²", "methods_and_checks": ["Single points, in VASP unless another code is named, on r²SCAN+rVV10 structures that the learned potential PET-MAD searched, at 0 K with static nuclei. One-shot HSE06 is HSE06's energy and levels on r²SCAN+rVV10's orbitals, without self-consistency. It hasn't been checked against measurements. A search with twice the effort, from another seed, found a lower form, by over 0.02 J/m², in 3 of 34 films with an ending or moved ions that keep their phase. The largest gain was 0.09 J/m², or 8% of their mean surface energy. The records give the forms so found, but a film with no such start may have missed as much."], "members": [{"member": "HfO2", "r²SCAN+rVV10": 2.004, "r²SCAN": 1.806, "PBEsol": 1.637, "LDA": 1.74, "one-shot HSE06": 1.715, "HSE06": 1.708}, {"member": "ZrO2", "r²SCAN+rVV10": 1.806, "r²SCAN": 1.629, "PBEsol": 1.49, "LDA": 1.605, "one-shot HSE06": 1.589, "HSE06": 1.585}, {"member": "Hf0.5Zr0.5O2", "r²SCAN+rVV10": 1.905, "r²SCAN": 1.717, "PBEsol": 1.558, "LDA": 1.666, "one-shot HSE06": 1.645, "HSE06": 1.639}], "agreement": {"margin": 0.02, "all methods": {"on_each_member's_sign": {"agree": 3, "disagree": 0}, "on_each_pair's_order": {"agree": 3, "disagree": 0}}, "r²SCAN against r²SCAN+rVV10": {"on_each_member's_sign": {"agree": 3, "disagree": 0}, "on_each_pair's_order": {"agree": 3, "disagree": 0}, "mean_difference": -0.188, "mean_absolute_difference_as_percent_of_the_mean_size": 9.9, "mean_absolute_difference_in_changes_between_members_as_percent_of_their_mean_size": 10.6}, "PBEsol against r²SCAN+rVV10": {"on_each_member's_sign": {"agree": 3, "disagree": 0}, "on_each_pair's_order": {"agree": 3, "disagree": 0}, "mean_difference": -0.343, "mean_absolute_difference_as_percent_of_the_mean_size": 18.0, "mean_absolute_difference_in_changes_between_members_as_percent_of_their_mean_size": 25.8}, "LDA against r²SCAN+rVV10": {"on_each_member's_sign": {"agree": 3, "disagree": 0}, "on_each_pair's_order": {"agree": 3, "disagree": 0}, "mean_difference": -0.235, "mean_absolute_difference_as_percent_of_the_mean_size": 12.3, "mean_absolute_difference_in_changes_between_members_as_percent_of_their_mean_size": 31.8}, "one-shot HSE06 against r²SCAN+rVV10": {"on_each_member's_sign": {"agree": 3, "disagree": 0}, "on_each_pair's_order": {"agree": 3, "disagree": 0}, "mean_difference": -0.255, "mean_absolute_difference_as_percent_of_the_mean_size": 13.4, "mean_absolute_difference_in_changes_between_members_as_percent_of_their_mean_size": 36.4}, "HSE06 against r²SCAN+rVV10": {"on_each_member's_sign": {"agree": 3, "disagree": 0}, "on_each_pair's_order": {"agree": 3, "disagree": 0}, "mean_difference": -0.261, "mean_absolute_difference_as_percent_of_the_mean_size": 13.7, "mean_absolute_difference_in_changes_between_members_as_percent_of_their_mean_size": 37.9}}}, {"quantity": "the film's energy over the compound's usual crystal, against free O2 at 0 K, in meV per cation", "methods_and_checks": ["Single points, in VASP unless another code is named, on r²SCAN+rVV10 structures that the learned potential PET-MAD searched, at 0 K with static nuclei. One-shot HSE06 is HSE06's energy and levels on r²SCAN+rVV10's orbitals, without self-consistency. It hasn't been checked against measurements. A search with twice the effort, from another seed, found a lower form, by over 0.02 J/m², in 3 of 34 films with an ending or moved ions that keep their phase. The largest gain was 0.09 J/m², or 8% of their mean surface energy. The records give the forms so found, but a film with no such start may have missed as much."], "members": [{"member": "HfO2", "r²SCAN+rVV10": 582.7, "r²SCAN": 525.1, "PBEsol": 476.1, "LDA": 505.9, "one-shot HSE06": 498.8, "HSE06": 496.6}, {"member": "ZrO2", "r²SCAN+rVV10": 534.5, "r²SCAN": 482.2, "PBEsol": 440.9, "LDA": 474.9, "one-shot HSE06": 470.3, "HSE06": 469.0}, {"member": "Hf0.5Zr0.5O2", "r²SCAN+rVV10": 558.7, "r²SCAN": 503.5, "PBEsol": 457.0, "LDA": 488.6, "one-shot HSE06": 482.5, "HSE06": 480.7}], "agreement": {"margin": 3.0, "all methods": {"on_each_member's_sign": {"agree": 3, "disagree": 0}, "on_each_pair's_order": {"agree": 3, "disagree": 0}}, "r²SCAN against r²SCAN+rVV10": {"on_each_member's_sign": {"agree": 3, "disagree": 0}, "on_each_pair's_order": {"agree": 3, "disagree": 0}, "mean_difference": -55.0, "mean_absolute_difference_as_percent_of_the_mean_size": 9.9, "mean_absolute_difference_in_changes_between_members_as_percent_of_their_mean_size": 11.0}, "PBEsol against r²SCAN+rVV10": {"on_each_member's_sign": {"agree": 3, "disagree": 0}, "on_each_pair's_order": {"agree": 3, "disagree": 0}, "mean_difference": -101.0, "mean_absolute_difference_as_percent_of_the_mean_size": 18.0, "mean_absolute_difference_in_changes_between_members_as_percent_of_their_mean_size": 27.0}, "LDA against r²SCAN+rVV10": {"on_each_member's_sign": {"agree": 3, "disagree": 0}, "on_each_pair's_order": {"agree": 3, "disagree": 0}, "mean_difference": -68.8, "mean_absolute_difference_as_percent_of_the_mean_size": 12.3, "mean_absolute_difference_in_changes_between_members_as_percent_of_their_mean_size": 35.7}, "one-shot HSE06 against r²SCAN+rVV10": {"on_each_member's_sign": {"agree": 3, "disagree": 0}, "on_each_pair's_order": {"agree": 3, "disagree": 0}, "mean_difference": -74.8, "mean_absolute_difference_as_percent_of_the_mean_size": 13.4, "mean_absolute_difference_in_changes_between_members_as_percent_of_their_mean_size": 40.9}, "HSE06 against r²SCAN+rVV10": {"on_each_member's_sign": {"agree": 3, "disagree": 0}, "on_each_pair's_order": {"agree": 3, "disagree": 0}, "mean_difference": -76.5, "mean_absolute_difference_as_percent_of_the_mean_size": 13.7, "mean_absolute_difference_in_changes_between_members_as_percent_of_their_mean_size": 42.7}}}, {"quantity": "the film's gap, in eV", "methods_and_checks": ["Single points, in VASP unless another code is named, on r²SCAN+rVV10 structures that the learned potential PET-MAD searched, at 0 K with static nuclei. One-shot HSE06 is HSE06's energy and levels on r²SCAN+rVV10's orbitals, without self-consistency. The crystals' ionisation energies in HSE06, one-shot or self-consistent, against 9 from photoemission on oxides and GaN: 7% off on average (our mark is 10%), and 3 are too large in size; the changes between them are 71% off (mark 50%), and 24 of 27 go the right way. This missed our marks. A search with twice the effort, from another seed, found a lower form, by over 0.02 J/m², in 3 of 34 films with an ending or moved ions that keep their phase. The largest gain was 0.09 J/m², or 8% of their mean surface energy. The records give the forms so found, but a film with no such start may have missed as much. One-shot gaps are wider than self-consistent ones by 10% in TiO2, 32% in CeO2, and within 5% of them in our other compounds that had both."], "members": [{"member": "HfO2", "r²SCAN+rVV10": 4.18, "one-shot HSE06": 5.49, "HSE06": 5.39}, {"member": "ZrO2", "r²SCAN+rVV10": 3.88, "one-shot HSE06": 5.16, "HSE06": 5.07}, {"member": "Hf0.5Zr0.5O2", "r²SCAN+rVV10": 3.87, "one-shot HSE06": 5.17, "HSE06": 5.06}], "agreement": {"margin": 0.05, "all methods": {"on_each_member's_sign": {"agree": 3, "disagree": 0}, "on_each_pair's_order": {"agree": 2, "disagree": 0, "too_close_to_tell": 1}}, "one-shot HSE06 against r²SCAN+rVV10": {"on_each_member's_sign": {"agree": 3, "disagree": 0}, "on_each_pair's_order": {"agree": 2, "disagree": 0, "too_close_to_tell": 1}, "mean_difference": 1.3, "mean_absolute_difference_as_percent_of_the_mean_size": 32.6, "mean_absolute_difference_in_changes_between_members_as_percent_of_their_mean_size": 9.7}, "HSE06 against r²SCAN+rVV10": {"on_each_member's_sign": {"agree": 3, "disagree": 0}, "on_each_pair's_order": {"agree": 2, "disagree": 0, "too_close_to_tell": 1}, "mean_difference": 1.2, "mean_absolute_difference_as_percent_of_the_mean_size": 30.1, "mean_absolute_difference_in_changes_between_members_as_percent_of_their_mean_size": 6.5}}}, {"quantity": "the crystal's ionisation energy through the film's faces, as their mean, in eV", "methods_and_checks": ["Single points, in VASP unless another code is named, on r²SCAN+rVV10 structures that the learned potential PET-MAD searched, at 0 K with static nuclei. One-shot HSE06 is HSE06's energy and levels on r²SCAN+rVV10's orbitals, without self-consistency. The crystals' ionisation energies in HSE06, one-shot or self-consistent, against 9 from photoemission on oxides and GaN: 7% off on average (our mark is 10%), and 3 are too large in size; the changes between them are 71% off (mark 50%), and 24 of 27 go the right way. This missed our marks. A search with twice the effort, from another seed, found a lower form, by over 0.02 J/m², in 3 of 34 films with an ending or moved ions that keep their phase. The largest gain was 0.09 J/m², or 8% of their mean surface energy. The records give the forms so found, but a film with no such start may have missed as much. One-shot gaps are wider than self-consistent ones by 10% in TiO2, 32% in CeO2, and within 5% of them in our other compounds that had both."], "members": [{"member": "HfO2", "r²SCAN+rVV10": 7.69, "one-shot HSE06": 8.42, "HSE06": 8.43}, {"member": "ZrO2", "r²SCAN+rVV10": 7.25, "one-shot HSE06": 7.98, "HSE06": 7.97}, {"member": "Hf0.5Zr0.5O2", "r²SCAN+rVV10": 7.55, "one-shot HSE06": 8.28, "HSE06": 8.28}], "agreement": {"margin": 0.05, "all methods": {"on_each_member's_sign": {"agree": 3, "disagree": 0}, "on_each_pair's_order": {"agree": 3, "disagree": 0}}, "one-shot HSE06 against r²SCAN+rVV10": {"on_each_member's_sign": {"agree": 3, "disagree": 0}, "on_each_pair's_order": {"agree": 3, "disagree": 0}, "mean_difference": 0.73, "mean_absolute_difference_as_percent_of_the_mean_size": 9.7, "mean_absolute_difference_in_changes_between_members_as_percent_of_their_mean_size": 0.0}, "HSE06 against r²SCAN+rVV10": {"on_each_member's_sign": {"agree": 3, "disagree": 0}, "on_each_pair's_order": {"agree": 3, "disagree": 0}, "mean_difference": 0.73, "mean_absolute_difference_as_percent_of_the_mean_size": 9.7, "mean_absolute_difference_in_changes_between_members_as_percent_of_their_mean_size": 4.5}}}, {"quantity": "the energy of the change from the bare film, against free O2 at 0 K, in eV for each (O added as a peroxide)", "methods_and_checks": ["Single points, in VASP unless another code is named, on r²SCAN+rVV10 structures that the learned potential PET-MAD searched, at 0 K with static nuclei. One-shot HSE06 is HSE06's energy and levels on r²SCAN+rVV10's orbitals, without self-consistency. It hasn't been checked against measurements. A search with twice the effort, from another seed, found a lower form, by over 0.02 J/m², in 3 of 34 films with an ending or moved ions that keep their phase. The largest gain was 0.09 J/m², or 8% of their mean surface energy. The records give the forms so found, but a film with no such start may have missed as much."], "members": [{"member": "HfO2", "r²SCAN+rVV10": 0.046, "r²SCAN": 0.125, "PBEsol": 0.006, "LDA": -0.215, "one-shot HSE06": 0.235, "HSE06": 0.228}, {"member": "ZrO2", "r²SCAN+rVV10": 0.011, "r²SCAN": 0.095, "PBEsol": -0.001, "LDA": -0.2, "one-shot HSE06": 0.244, "HSE06": 0.234}, {"member": "Hf0.5Zr0.5O2", "r²SCAN+rVV10": 0.039, "r²SCAN": 0.118, "PBEsol": -0.001, "LDA": -0.214, "one-shot HSE06": 0.231, "HSE06": 0.222}], "agreement": {"margin": 0.03, "all methods": {"on_each_member's_sign": {"agree": 0, "disagree": 3}, "on_each_pair's_order": {"agree": 0, "disagree": 0, "too_close_to_tell": 3}}, "r²SCAN against r²SCAN+rVV10": {"on_each_member's_sign": {"agree": 2, "disagree": 0, "too_close_to_tell": 1}, "on_each_pair's_order": {"agree": 0, "disagree": 0, "too_close_to_tell": 3}, "mean_difference": 0.0807, "mean_absolute_difference_as_percent_of_the_mean_size": 252.1, "mean_absolute_difference_in_changes_between_members_as_percent_of_their_mean_size": null}, "PBEsol against r²SCAN+rVV10": {"on_each_member's_sign": {"agree": 0, "disagree": 0, "too_close_to_tell": 3}, "on_each_pair's_order": {"agree": 0, "disagree": 0, "too_close_to_tell": 3}, "mean_difference": -0.0307, "mean_absolute_difference_as_percent_of_the_mean_size": 95.8, "mean_absolute_difference_in_changes_between_members_as_percent_of_their_mean_size": null}, "LDA against r²SCAN+rVV10": {"on_each_member's_sign": {"agree": 0, "disagree": 2, "too_close_to_tell": 1}, "on_each_pair's_order": {"agree": 0, "disagree": 0, "too_close_to_tell": 3}, "mean_difference": -0.242, "mean_absolute_difference_as_percent_of_the_mean_size": 755.2, "mean_absolute_difference_in_changes_between_members_as_percent_of_their_mean_size": null}, "one-shot HSE06 against r²SCAN+rVV10": {"on_each_member's_sign": {"agree": 2, "disagree": 0, "too_close_to_tell": 1}, "on_each_pair's_order": {"agree": 0, "disagree": 0, "too_close_to_tell": 3}, "mean_difference": 0.205, "mean_absolute_difference_as_percent_of_the_mean_size": 639.6, "mean_absolute_difference_in_changes_between_members_as_percent_of_their_mean_size": null}, "HSE06 against r²SCAN+rVV10": {"on_each_member's_sign": {"agree": 2, "disagree": 0, "too_close_to_tell": 1}, "on_each_pair's_order": {"agree": 0, "disagree": 0, "too_close_to_tell": 3}, "mean_difference": 0.196, "mean_absolute_difference_as_percent_of_the_mean_size": 612.5, "mean_absolute_difference_in_changes_between_members_as_percent_of_their_mean_size": null}}}, {"quantity": "the mean surface stress, in N/m", "methods_and_checks": ["Single points, in VASP unless another code is named, on r²SCAN+rVV10 structures that the learned potential PET-MAD searched, at 0 K with static nuclei. One-shot HSE06 is HSE06's energy and levels on r²SCAN+rVV10's orbitals, without self-consistency. It hasn't been checked against measurements. A search with twice the effort, from another seed, found a lower form, by over 0.02 J/m², in 3 of 34 films with an ending or moved ions that keep their phase. The largest gain was 0.09 J/m², or 8% of their mean surface energy. The records give the forms so found, but a film with no such start may have missed as much."], "members": [{"member": "HfO2", "r²SCAN+rVV10": -0.03}, {"member": "ZrO2", "r²SCAN+rVV10": 1.81}, {"member": "Hf0.5Zr0.5O2", "r²SCAN+rVV10": 0.48}]}]}